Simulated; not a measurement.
{"formula": "MoNiGa", "space_group": "Imma", "property": "plasma frequency and Fermi velocity", "method": {"name": "r²SCAN", "program": "The DFT code and BoltzTraP2 26.3.1", "known_error": "In our tests on 28 metals, its plasma frequencies missed the measured ones by 13% in the median and were mostly too high, most of all in the magnets Fe and FeSn, at 1.7 and 2.6 times the measured."}, "notes": ["BoltzTraP2 interpolated the bands from 428 irreducible k-points. The sums over the Fermi surface are at 300 K, without spin–orbit coupling. The plasma frequency is Drude's, unscreened. All electrons are taken to have one mean free path λ, which isn't calculated. Correlations that make electrons heavier are left out."], "values": {"plasma_frequency_eV": 3.45, "rms_fermi_velocity_1e5_m_per_s": 3.25, "resistivity_times_mean_free_path_1e-16_ohm_m2": 15.2, "lowest_plasma_frequency_eV": 3.16, "highest_plasma_frequency_eV": 3.92, "resistivity_times_mean_free_path_along_best_axis_1e-16_ohm_m2": 12.1, "resistivity_times_mean_free_path_along_worst_axis_1e-16_ohm_m2": 18.8}, "structure": {"cell": {"a": 4.757, "b": 4.885, "c": 6.685}, "sites": [["Mo", "4e", 0, 0.25, 0.6276], ["Ni", "4c", 0.25, 0.25, 0.25], ["Ga", "4a", 0, 0, 0]], "relaxed_in": "r²SCAN", "starting_structure": "a calculated one from the Alexandria database"}, "ground_state": {"method": "r²SCAN", "program": "dft", "energy_above_hull_meV_per_atom": 45, "magnetic_order": "none"}, "notes_on_the_results": {"notes": ["The plasma frequency is 3.92 eV along a, 3.21 along b and 3.16 along c, with a root mean square of 3.45. On their own k-mesh, these sums have 0.56 states per eV and atom at the Fermi level.", "The resistivity times λ is 12.1 × 10⁻¹⁶ Ω m² along a, 16.3 along b and 18.8 along c, with a harmonic mean of 15.2."]}, "run_times": {"this_property": ["r²SCAN single point with band energies, 2 runs (6 atoms, 8×8×8 k-mesh): 17 s (bands at 171 k-points) and 23 s (bands at 320 k-points) on 4 vCPUs (AMD EPYC).", "r²SCAN single point with band energies (6 atoms, 8×8×8 k-mesh, bands at 428 k-points): 7 s on 16 vCPUs (AMD EPYC).", "BoltzTraP2, band interpolation and Boltzmann transport, 2 runs (6 atoms): 4 s (4 bands, 171 irreducible k-points) and 5 s (5 bands, 428 irreducible k-points) on 4 vCPUs (AMD EPYC).", "Together these used 5.1 vCPU-minutes."]}}